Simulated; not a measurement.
{"material": "amorphous SiO₂/largely crystalline HfO₂ with an oxide layer of 75% P and 25% Pa", "family": "dipole layers between amorphous silica and largely crystalline hafnia", "design": {"dopant": "P", "codopant": "Pa", "share": 25}, "added_cations_1e14_per_cm2": {"P": 5.44, "Pa": 1.81}, "method": "Learned potentials made this structure. NEP89 quenched the two films, and PET-MAD relaxed them, and then, with every mass set to 25 u, melted the middle of the stack at 5000 K, held it at 3200 K for 4.5 ps, cooled it to 1400 K in 9 ps and then to 100 K, and relaxed it. r²SCAN at 500 eV (PAW, Γ point, dipole correction) then relaxed it for up to 12 steps, towards 0.12 eV/Å. Atoms tagged 0 stayed where the potentials put them, and those tagged 2 moved as one body. The undoped stacks' and crystalline oxides' values were calculated beforehand in the DFT code, with the same PAW files. A threshold shift is the vacuum step of a blank, which is the same stack with a layer of HfO₂, less this stack's. In trials with P alone, no chain of bonds joined the silica to the hafnia in 3 of 16 cells. The shift of such a cell is that of two separate faces with the oxide between them, and not of a bonded gate stack.", "check_against_measurements": "This method missed its check: for six elements, differences between mean shifts were 0.32 V off, where 0.25 was allowed and predicting no change gives 0.44. That supports a large change's direction, and not its size. The other quantities are unchecked. No measured shift was compared for P. No measured shift was compared for Pa.", "limits": "There is no silicon channel, gate metal or fixed charge, and the layer was put at the interface by hand. The potentials have no explicit long-range electrostatics. PET-MAD's energies favour large dipoles more than r²SCAN's do, so it probably exaggerates differences between layers. The slab's free faces can set its gap. The melt's height is fixed by an assumed volume for each oxide, which the added thickness mostly repeats.", "note": "This is one small glass. Its step scatters from glass to glass by 0.6 to 1.2 V, depending on the layer, so only the mean of many is a prediction. A state's shares are as the DFT code divides it among the atoms, and another division would give other shares.", "zero_of_the_shifts": "The blank only adds HfO₂ to HfO₂, which should shift nothing, yet its vacuum step lies 0.26 ± 0.05 V from that of the stack with no layer, for an unknown cause. So the zero of these shifts is unsure by about that much, and those from the blank were mostly more negative than the measured ones.", "threshold_shift_of_all_cells_V": {"mean": -0.594, "standard_error": 0.094, "cells": 126, "mean_from_the_stack_with_no_layer": -0.326}, "r2SCAN": {"vacuum_step_hafnia_less_silica_eV": 0.402, "slab_gap_eV": 2.168, "highest_filled_state_shares": {"O": 0.96, "Si": 0.0, "Hf": 0.04, "P": 0.0, "Pa": 0.0}, "lowest_empty_state_shares": {"O": 0.08, "Si": 0.0, "Hf": 0.0, "P": 0.0, "Pa": 0.92}, "threshold_shift_V": -1.995, "largest_force_left_eV_per_angstrom": 0.096, "dopants": {"P": {"effective_coordination_number": 3.91, "oxygen_bond_angstrom": 1.538, "share_of_its_oxygens_on_Si": 0.26, "share_of_its_oxygens_on_Hf": 0.57}, "Pa": {"effective_coordination_number": 5.3, "oxygen_bond_angstrom": 2.165, "share_of_its_oxygens_on_Si": 0.08, "share_of_its_oxygens_on_Hf": 0.77}}, "Si_O_Si_bridges": 43, "oxygens_on_one_Si": 10, "O_O_bonds": 0}, "structure_from_the_learned_potentials": {"cell_angstrom": [10.5, 10.5, 30.0], "elements": "O O O Si O Si O Si O O O Si Si O Si O Si O O Si O O O Si Si O O O Si Si O Si O Si O Si O Si O Si O O Si O Si O O O O Si O O O O O O O O O O Si O Si O Si O O O O O Si O O O O O Hf O Hf Hf Hf Hf O O O O Hf O O Hf O O Hf O O Hf O O Hf O O O Hf O O O O Hf O Hf Hf O O O Hf O Hf O Hf O Hf O O Hf O O O O O O O O O O Hf Hf O Hf O Hf O O Hf O O O O O O P P O P O P O O P P O O O O Pa O O O O Pa O O O", "tags": "0001011001011100000101101101110001101010100110110100101011000011010100011111211122112121222222122211211121212212221112121112222121121121221221121111111111111111111111111111", "positions_angstrom": [[5.747, 2.725, 7.541], [1.735, 3.892, 5.573], [0.318, 4.396, 7.719], [6.394, 2.909, 8.993], [6.294, 5.914, 7.402], [4.613, 2.61, 11.495], [1.287, 6.422, 9.208], [0.259, 4.372, 6.092], [9.318, 0.576, 5.311], [0.045, 6.462, 12.117], [5.131, 6.697, 5.306], [1.512, 8.716, 12.311], [0.166, 5.231, 9.112], [8.491, 2.399, 11.336], [8.843, 1.992, 5.971], [10.344, 5.91, 5.689], [7.461, 5.685, 8.504], [9.013, 8.357, 5.951], [1.593, 8.544, 7.675], [6.561, 7.594, 10.725], [6.5, 4.325, 5.351], [5.769, 8.741, 9.808], [8.764, 7.718, 15.827], [5.953, 2.95, 5.952], [1.653, 8.038, 9.319], [8.776, 4.772, 11.963], [3.918, 0.04, 8.538], [0.096, 3.929, 10.117], [1.474, 6.101, 12.791], [4.368, 8.936, 8.904], [9.634, 3.344, 5.481], [9.035, 6.769, 6.153], [1.346, 0.962, 8.344], [9.635, 3.513, 11.368], [5.161, 1.114, 11.662], [6.416, 5.857, 5.772], [0.918, 8.696, 10.688], [2.049, 9.017, 6.193], [7.11, 1.508, 9.355], [10.226, 0.905, 8.374], [6.695, 6.305, 9.793], [4.352, 7.884, 7.644], [3.193, 3.701, 6.301], [9.375, 6.005, 9.817], [9.128, 6.279, 11.396], [0.735, 9.336, 5.335], [3.18, 8.318, 9.799], [5.038, 3.508, 12.803], [9.304, 1.963, 7.54], [6.329, 0.324, 12.473], [8.743, 6.346, 7.726], [9.842, 10.011, 7.648], [2.046, 4.648, 12.248], [4.4, 3.028, 5.388], [8.088, 7.537, 11.43], [3.531, 5.275, 6.782], [5.242, 3.232, 10.134], [2.926, 2.546, 11.491], [7.236, 1.981, 5.636], [2.794, 10.474, 6.3], [9.833, 9.723, 6.048], [7.792, 6.409, 5.198], [8.19, 1.066, 10.472], [7.487, 10.409, 11.374], [3.943, 6.858, 6.408], [9.645, 0.723, 9.87], [7.516, 4.09, 8.821], [2.421, 7.311, 12.325], [2.828, 7.73, 5.595], [3.059, 2.506, 7.423], [2.815, 0.906, 7.653], [4.602, 7.429, 14.37], [3.772, 9.551, 15.613], [2.219, 3.16, 21.202], [5.437, 1.864, 18.896], [2.288, 7.257, 16.244], [0.468, 5.711, 24.372], [5.9, 3.274, 21.167], [0.316, 7.378, 20.535], [0.514, 4.165, 20.698], [2.219, 8.376, 23.267], [7.467, 5.712, 24.372], [1.593, 3.75, 16.9], [2.336, 10.051, 12.727], [7.468, 6.964, 22.788], [7.1, 1.197, 13.535], [9.217, 8.375, 23.27], [0.57, 8.487, 13.677], [7.466, 4.24, 22.984], [5.714, 3.124, 23.274], [0.466, 9.49, 22.984], [9.216, 4.564, 24.799], [7.469, 0.46, 24.378], [7.465, 1.714, 22.796], [5.33, 0.355, 20.944], [0.467, 0.459, 24.378], [5.722, 9.812, 24.799], [2.217, 4.562, 24.802], [9.882, 4.019, 17.304], [6.367, 1.012, 16.859], [7.47, 9.493, 22.981], [8.355, 4.251, 18.565], [7.338, 9.755, 20.867], [10.454, 5.78, 16.563], [5.712, 1.756, 24.75], [9.062, 8.655, 21.089], [2.215, 7.004, 24.74], [0.321, 7.507, 15.523], [5.717, 7.007, 24.742], [3.966, 5.712, 24.37], [4.078, 8.057, 16.989], [3.964, 4.239, 22.982], [9.215, 9.811, 24.802], [9.219, 1.754, 24.75], [2.529, 5.195, 15.997], [5.927, 5.444, 19.735], [4.281, 2.25, 20.626], [2.214, 1.752, 24.753], [7.551, 1.591, 15.426], [5.714, 4.566, 24.796], [2.06, 2.16, 18.319], [9.066, 2.672, 16.072], [4.112, 7.584, 19.052], [2.215, 3.122, 23.277], [0.467, 6.963, 22.787], [3.967, 6.964, 22.787], [2.22, 9.81, 24.797], [9.507, 5.807, 20.539], [9.22, 7.005, 24.744], [0.297, 8.456, 18.78], [2.977, 0.877, 19.753], [0.467, 1.712, 22.795], [3.49, 3.541, 19.06], [0.736, 0.452, 18.375], [9.215, 3.124, 23.276], [4.08, 5.522, 19.253], [3.964, 1.713, 22.795], [5.72, 8.376, 23.268], [1.62, 5.83, 20.105], [3.969, 0.459, 24.377], [3.972, 9.492, 22.984], [9.17, 3.334, 21.172], [7.687, 4.577, 20.369], [0.467, 4.239, 22.985], [2.568, 1.351, 16.551], [4.029, 5.814, 17.263], [5.657, 7.332, 12.08], [4.451, 1.709, 14.414], [5.482, 9.554, 13.115], [5.61, 8.024, 13.484], [6.03, 0.62, 18.29], [7.066, 7.956, 14.096], [1.037, 9.529, 17.944], [2.553, 9.234, 18.051], [4.933, 3.165, 14.368], [0.382, 3.174, 18.952], [2.046, 2.587, 13.874], [7.49, 8.514, 15.595], [1.857, 3.121, 12.496], [6.293, 3.25, 15.034], [7.308, 0.116, 19.034], [5.043, 9.92, 18.258], [0.364, 2.788, 12.222], [3.88, 9.414, 20.265], [0.636, 9.354, 16.442], [6.298, 8.203, 16.485], [7.864, 9.98, 15.435], [3.959, 4.196, 14.926], [2.638, 0.419, 14.766], [1.308, 5.856, 14.365], [5.93, 8.449, 21.051], [2.09, 8.475, 21.096]]}, "structure_after_r2SCAN": {"cell_angstrom": [10.5, 10.5, 30.0], "elements": "O O O Si O Si O Si O O O Si Si O Si O Si O O Si O O O Si Si O O O Si Si O Si O Si O Si O Si O Si O O Si O Si O O O O Si O O O O O O O O O O Si O Si O Si O O O O O Si O O O O O Hf O Hf Hf Hf Hf O O O O Hf O O Hf O O Hf O O Hf O O Hf O O O Hf O O O O Hf O Hf Hf O O O Hf O Hf O Hf O Hf O O Hf O O O O O O O O O O Hf Hf O Hf O Hf O O Hf O O O O O O P P O P O P O O P P O O O O Pa O O O O Pa O O O", "tags": "0001011001011100000101101101110001101010100110110100101011000011010100011111211122112121222222122211211121212212221112121112222121121121221221121111111111111111111111111111", "positions_angstrom": [[5.747, 2.725, 7.541], [1.735, 3.892, 5.573], [0.318, 4.396, 7.719], [6.384, 2.936, 8.988], [6.294, 5.914, 7.402], [4.602, 2.788, 11.435], [1.372, 6.448, 9.192], [0.259, 4.372, 6.092], [9.318, 0.576, 5.311], [0.102, 6.624, 12.086], [5.131, 6.697, 5.306], [1.562, 8.971, 12.232], [0.234, 5.275, 9.102], [8.582, 2.508, 11.282], [8.843, 1.992, 5.971], [10.344, 5.91, 5.689], [7.461, 5.685, 8.504], [9.013, 8.357, 5.951], [1.593, 8.544, 7.675], [6.634, 7.678, 10.694], [6.5, 4.325, 5.351], [5.823, 8.783, 9.746], [8.951, 8.197, 15.785], [5.953, 2.95, 5.952], [1.698, 8.077, 9.312], [8.826, 4.914, 11.928], [3.918, 0.04, 8.538], [0.165, 3.992, 10.112], [1.552, 6.367, 12.743], [4.4, 8.951, 8.893], [9.634, 3.344, 5.481], [9.035, 6.769, 6.153], [1.346, 0.962, 8.344], [9.687, 3.647, 11.368], [5.133, 1.288, 11.622], [6.416, 5.857, 5.772], [0.962, 8.84, 10.601], [2.049, 9.017, 6.193], [7.121, 1.563, 9.373], [10.226, 0.905, 8.374], [6.74, 6.345, 9.801], [4.352, 7.884, 7.644], [3.193, 3.701, 6.301], [9.471, 6.088, 9.788], [9.206, 6.41, 11.352], [0.735, 9.336, 5.335], [3.23, 8.32, 9.789], [5.086, 3.791, 12.628], [9.304, 1.963, 7.54], [6.336, 0.541, 12.43], [8.743, 6.346, 7.726], [9.842, 10.011, 7.648], [2.099, 4.906, 12.174], [4.4, 3.028, 5.388], [8.176, 7.672, 11.324], [3.531, 5.275, 6.782], [5.195, 3.333, 10.033], [2.917, 2.761, 11.446], [7.236, 1.981, 5.636], [2.794, 10.474, 6.3], [9.833, 9.723, 6.048], [7.792, 6.409, 5.198], [8.227, 1.153, 10.478], [7.491, 10.523, 11.373], [3.943, 6.858, 6.408], [9.657, 0.74, 9.866], [7.516, 4.09, 8.821], [2.488, 7.574, 12.258], [2.828, 7.73, 5.595], [3.059, 2.506, 7.423], [2.815, 0.906, 7.653], [4.788, 7.67, 14.41], [3.96, 9.958, 15.418], [2.43, 3.803, 20.905], [5.63, 2.43, 18.593], [2.454, 7.691, 16.111], [0.677, 6.386, 24.081], [6.105, 3.904, 20.866], [0.504, 7.996, 20.254], [0.715, 4.793, 20.444], [2.428, 9.05, 22.976], [7.676, 6.387, 24.081], [1.763, 4.195, 16.672], [2.34, 10.332, 12.638], [7.678, 7.639, 22.497], [7.126, 1.524, 13.367], [9.426, 9.05, 22.979], [0.581, 8.715, 13.54], [7.675, 4.915, 22.693], [5.924, 3.799, 22.983], [0.676, 10.165, 22.693], [9.425, 5.239, 24.508], [7.678, 1.134, 24.087], [7.674, 2.388, 22.505], [5.579, 0.978, 20.684], [0.677, 1.133, 24.087], [5.931, 10.487, 24.508], [2.427, 5.236, 24.511], [10.01, 4.46, 17.106], [6.481, 1.464, 16.569], [7.679, 10.168, 22.69], [8.487, 4.77, 18.322], [7.564, 10.4, 20.596], [10.564, 6.235, 16.467], [5.922, 2.431, 24.459], [9.3, 9.312, 20.787], [2.425, 7.679, 24.449], [0.502, 7.912, 15.459], [5.926, 7.682, 24.451], [4.175, 6.386, 24.079], [4.269, 8.497, 16.828], [4.173, 4.913, 22.691], [9.424, 10.485, 24.511], [9.428, 2.429, 24.459], [2.786, 5.619, 15.874], [6.099, 6.091, 19.549], [4.522, 2.826, 20.356], [2.424, 2.426, 24.462], [7.724, 2.009, 15.203], [5.924, 5.241, 24.505], [2.233, 2.696, 18.154], [9.238, 3.099, 15.828], [4.281, 8.117, 18.873], [2.424, 3.796, 22.986], [0.676, 7.638, 22.496], [4.177, 7.639, 22.496], [2.429, 10.484, 24.506], [9.716, 6.44, 20.23], [9.429, 7.68, 24.453], [0.466, 8.939, 18.383], [3.202, 1.426, 19.532], [0.676, 2.386, 22.504], [3.694, 4.087, 18.778], [0.901, 0.958, 18.156], [9.424, 3.798, 22.985], [4.237, 6.076, 19.124], [4.174, 2.387, 22.504], [5.929, 9.05, 22.977], [1.857, 6.444, 19.847], [4.179, 1.134, 24.086], [4.181, 10.166, 22.692], [9.367, 3.993, 20.901], [7.861, 5.205, 20.124], [0.676, 4.913, 22.694], [2.742, 1.781, 16.409], [4.255, 6.314, 17.116], [5.782, 7.519, 12.096], [4.564, 2.083, 14.334], [5.53, 9.764, 13.08], [5.761, 8.265, 13.479], [6.208, 1.159, 18.038], [7.239, 8.283, 14.025], [1.259, 10.065, 17.681], [2.76, 9.769, 17.856], [5.073, 3.518, 14.213], [0.553, 3.709, 18.744], [2.168, 2.938, 13.862], [7.682, 8.958, 15.485], [1.909, 3.398, 12.473], [6.472, 3.656, 14.778], [7.528, 0.714, 18.729], [5.237, 10.45, 18.084], [0.411, 3.017, 12.288], [4.111, 9.98, 20.054], [0.962, 9.929, 16.13], [6.484, 8.71, 16.374], [8.057, 10.407, 15.218], [4.149, 4.593, 14.768], [2.716, 0.782, 14.703], [1.464, 6.178, 14.319], [6.154, 9.089, 20.759], [2.28, 9.128, 20.794]]}, "run_times": ["melt and quench of 2 cells with the learned potential PET-MAD, 64 runs (172 atoms): 2,131 to 17,304 s each on 4 vCPUs (AMD EPYC, Intel Xeon).", "r²SCAN relaxation, 128 runs (172 atoms): 285 to 2,963 s each on 16 vCPUs (AMD EPYC, Intel Xeon).", "HSE06 single point, 4 runs (172 atoms): 396 to 627 s each on 16 vCPUs (AMD EPYC)."]}